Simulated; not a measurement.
{"material": "amorphous Nb₂Si₂O₉ on GaN", "family": "amorphous insulators on GaN and silicon carbide", "design": {"channel": "GaN", "host": "Nb", "guest": "Si", "share": 0.5, "nitrogen": 0}, "what": "one periodic stack of amorphous Nb₂Si₂O₉ and GaN(0001), with two interfaces", "formula": "Ga120Nb18H18N120O90Si18", "method": "Quenched from the melt with the learned potential PET-MAD, and partly relaxed in r²SCAN with the channel's inner planes held. The barriers use this stack's line-up, HSE06 edges for the channel, and dielectric-dependent PBE0 edges for the vibrating glass. The channel is two mirrored halves, whose backs are capped with hydrogen and face each other across a gap.", "check_against_measurements": {"summary": "Barriers for holes were compared with 18 photoemission values from three groups, mostly of simple oxides on GaN. A change of insulator within one group's values was 0.63 eV off, against 1.03 eV for predicting no change, but among the metal oxides alone it was hardly better than predicting no change. Barriers for electrons failed the same check (1.6 eV off, no better than no change), and oxynitrides, the interface's own dipole and the other properties are unchecked.", "properties": {"barrier for holes": {"bar": "missed, with an error in a change of 0.63 eV, where 0.5 was allowed and predicting no change gives 1.03", "least_change_taken_as_resolved": "0.65 eV"}}, "failed": {"barrier for electrons": "an error in a change of 1.63 eV, against a bar of 0.50 and 1.60 for predicting no change"}}, "known_limit": "Against 12 measured cases on GaN and SiC, ten of this method's conduction edges were within about 0.8 eV, as often high as low. MgO's was about 3 eV too low, and that of an oxide of Al and Ti 1.5 eV too high. So a change in the barrier for electrons between insulators was no better than predicting none.", "caveats": ["By our own rule, a cell is partly crystallised if its cations' strongest Bragg peak is over half a perfect crystal's. Glassy ones have 0.15 to 0.4 of it, and some lie between.", "The hybrid's gaps of these glasses can miss those of real films by about 2 eV either way. Silica's is 9.9 eV against a measured 8.9 (Afanas'ev and Stesmans, 2000), and MgO's barriers on GaN are 2.3 eV for holes and 0.1 for electrons, against a measured 1.2 and 2.8 (Supardan and colleagues, 2019)."], "against_photoemission": "This very pair wasn't compared. In the check's SiO₂ on GaN, the barrier for holes is within 0.1 eV of the median of 2 series of measurements (whose values span 1.2 eV). This design may miss by another amount.", "quench_ps": 13.8, "partly_crystallised": false, "strongest_bragg_peak_of_the_cations": 0.234, "barriers_ev": {"electrons": 0.938, "holes": 2.599}, "r2scan_gap_at_one_k_point_ev": 1.944, "largest_force_left_ev_angstrom": 0.318, "structure_from_learned_potential": {"lattice_angstrom": [[9.567, 5.524, 0.0], [-9.567, 5.524, 0.0], [0.0, 0.0, 48.197]], "sites_fractional": [["Ga", 0.0044, 0.5088, 0.5809], ["Ga", 0.1692, 0.8347, 0.581], ["Ga", 0.0046, 0.0018, 0.5817], ["Ga", 0.1638, 0.3328, 0.5833], ["Ga", 0.335, 0.6685, 0.5813], ["Ga", 0.3359, 0.1632, 0.5831], ["Ga", 0.4988, 0.4995, 0.5823], ["Ga", 0.6649, 0.8328, 0.5822], ["Ga", 0.4959, 0.9953, 0.5793], ["Ga", 0.6678, 0.3373, 0.5824], ["Ga", 0.8361, 0.6686, 0.5833], ["Ga", 0.8351, 0.1738, 0.5797], ["N", 0.1723, 0.6713, 0.5674], ["N", 0.3314, 0.9999, 0.5668], ["N", 0.1702, 0.1694, 0.5697], ["N", 0.3306, 0.4973, 0.5692], ["N", 0.5023, 0.8305, 0.5672], ["N", 0.4999, 0.3343, 0.5695], ["N", 0.6684, 0.6669, 0.5696], ["N", 0.8346, 0.004, 0.5709], ["N", 0.6664, 0.1675, 0.5693], ["N", 0.8351, 0.5035, 0.5688], ["N", 0.0001, 0.834, 0.5682], ["N", 0.9998, 0.3376, 0.5686], ["Ga", 0.168, 0.668, 0.5276], ["Ga", 0.3321, 0.9999, 0.5275], ["Ga", 0.168, 0.1673, 0.5289], ["Ga", 0.3328, 0.4994, 0.5286], ["Ga", 0.4999, 0.8322, 0.5275], ["Ga", 0.4995, 0.3332, 0.5288], ["Ga", 0.6673, 0.6663, 0.5288], ["Ga", 0.8335, 0.9998, 0.5285], ["Ga", 0.6663, 0.1671, 0.528], ["Ga", 0.8337, 0.5011, 0.5284], ["Ga", 1.0, 0.8328, 0.5282], ["Ga", 0.001, 0.3347, 0.5279], ["N", 0.0, 0.5, 0.515], ["N", 0.1667, 0.8333, 0.515], ["N", 0.0, 0.0, 0.515], ["N", 0.1667, 0.3333, 0.515], ["N", 0.3333, 0.6667, 0.515], ["N", 0.3333, 0.1667, 0.515], ["N", 0.5, 0.5, 0.515], ["N", 0.6667, 0.8333, 0.515], ["N", 0.5, 0.0, 0.515], ["N", 0.6667, 0.3333, 0.515], ["N", 0.8333, 0.6667, 0.515], ["N", 0.8333, 0.1667, 0.515], ["Ga", 0.0, 0.5, 0.4744], ["Ga", 0.1667, 0.8333, 0.4744], ["Ga", 0.0, 0.0, 0.4744], ["Ga", 0.1667, 0.3333, 0.4744], ["Ga", 0.3333, 0.6667, 0.4744], ["Ga", 0.3333, 0.1667, 0.4744], ["Ga", 0.5, 0.5, 0.4744], ["Ga", 0.6667, 0.8333, 0.4744], ["Ga", 0.5, 0.0, 0.4744], ["Ga", 0.6667, 0.3333, 0.4744], ["Ga", 0.8333, 0.6667, 0.4744], ["Ga", 0.8333, 0.1667, 0.4744], ["N", 0.1667, 0.6667, 0.4611], ["N", 0.3333, 1.0, 0.4611], ["N", 0.1667, 0.1667, 0.4611], ["N", 0.3333, 0.5, 0.4611], ["N", 0.5, 0.8333, 0.4611], ["N", 0.5, 0.3333, 0.4611], ["N", 0.6667, 0.6667, 0.4611], ["N", 0.8333, 1.0, 0.4611], ["N", 0.6667, 0.1667, 0.4611], ["N", 0.8333, 0.5, 0.4611], ["N", 0.0, 0.8333, 0.4611], ["N", 1.0, 0.3333, 0.4611], ["Ga", 0.1667, 0.6667, 0.4205], ["Ga", 0.3333, 1.0, 0.4205], ["Ga", 0.1667, 0.1667, 0.4205], ["Ga", 0.3333, 0.5, 0.4205], ["Ga", 0.5, 0.8333, 0.4205], ["Ga", 0.5, 0.3333, 0.4205], ["Ga", 0.6667, 0.6667, 0.4205], ["Ga", 0.8333, 1.0, 0.4205], ["Ga", 0.6667, 0.1667, 0.4205], ["Ga", 0.8333, 0.5, 0.4205], ["Ga", 0.0, 0.8333, 0.4205], ["Ga", 1.0, 0.3333, 0.4205], ["N", 0.0, 0.5, 0.4072], ["N", 0.1667, 0.8333, 0.4072], ["N", 0.0, 0.0, 0.4072], ["N", 0.1667, 0.3333, 0.4072], ["N", 0.3333, 0.6667, 0.4072], ["N", 0.3333, 0.1667, 0.4072], ["N", 0.5, 0.5, 0.4072], ["N", 0.6667, 0.8333, 0.4072], ["N", 0.5, 0.0, 0.4072], ["N", 0.6667, 0.3333, 0.4072], ["N", 0.8333, 0.6667, 0.4072], ["N", 0.8333, 0.1667, 0.4072], ["Ga", 0.0, 0.5, 0.3666], ["Ga", 0.1667, 0.8333, 0.3666], ["Ga", 0.0, 0.0, 0.3666], ["Ga", 0.1667, 0.3333, 0.3666], ["Ga", 0.3333, 0.6667, 0.3666], ["Ga", 0.3333, 0.1667, 0.3666], ["Ga", 0.5, 0.5, 0.3666], ["Ga", 0.6667, 0.8333, 0.3666], ["Ga", 0.5, 0.0, 0.3666], ["Ga", 0.6667, 0.3333, 0.3666], ["Ga", 0.8333, 0.6667, 0.3666], ["Ga", 0.8333, 0.1667, 0.3666], ["N", 0.1667, 0.6667, 0.3533], ["N", 0.3333, 1.0, 0.3533], ["N", 0.1667, 0.1667, 0.3533], ["N", 0.3333, 0.5, 0.3533], ["N", 0.5, 0.8333, 0.3533], ["N", 0.5, 0.3333, 0.3533], ["N", 0.6667, 0.6667, 0.3533], ["N", 0.8333, 1.0, 0.3533], ["N", 0.6667, 0.1667, 0.3533], ["N", 0.8333, 0.5, 0.3533], ["N", 0.0, 0.8333, 0.3533], ["N", 1.0, 0.3333, 0.3533], ["H", 0.3333, 1.0, 0.3322], ["H", 0.1667, 0.1667, 0.3322], ["H", 0.3333, 0.5, 0.3322], ["H", 0.5, 0.8333, 0.3322], ["H", 0.6667, 0.6667, 0.3322], ["H", 0.6667, 0.1667, 0.3322], ["H", 0.8333, 0.5, 0.3322], ["H", 0.0, 0.8333, 0.3322], ["H", 1.0, 0.3333, 0.3322], ["Ga", 0.0006, 0.4998, 0.9994], ["Ga", 0.1649, 0.8275, 0.9997], ["Ga", 0.9987, 0.9962, 0.0015], ["Ga", 0.1644, 0.3298, 0.0001], ["Ga", 0.3334, 0.6626, 0.0023], ["Ga", 0.328, 0.1669, 0.9995], ["Ga", 0.4997, 0.4947, 0.9979], ["Ga", 0.6651, 0.8363, 0.9986], ["Ga", 0.497, 0.9948, 0.9988], ["Ga", 0.6645, 0.3274, 0.0038], ["Ga", 0.8296, 0.6608, 0.9978], ["Ga", 0.8301, 0.1651, 0.0013], ["N", 0.1656, 0.6622, 0.0142], ["N", 0.3304, 0.9994, 0.0117], ["N", 0.162, 0.1645, 0.0143], ["N", 0.3337, 0.4918, 0.0133], ["N", 0.499, 0.8311, 0.0141], ["N", 0.4965, 0.3302, 0.014], ["N", 0.6645, 0.6658, 0.011], ["N", 0.8329, 0.9996, 0.0135], ["N", 0.6624, 0.1587, 0.0144], ["N", 0.8343, 0.499, 0.0133], ["N", 0.9956, 0.8256, 0.0128], ["N", 0.9997, 0.3336, 0.0132], ["Ga", 0.1664, 0.666, 0.0541], ["Ga", 0.3333, 0.0002, 0.0529], ["Ga", 0.1663, 0.1667, 0.0541], ["Ga", 0.3338, 0.4983, 0.0536], ["Ga", 0.5006, 0.8337, 0.0539], ["Ga", 0.4985, 0.3333, 0.0539], ["Ga", 0.6662, 0.6666, 0.0525], ["Ga", 0.8331, 0.9997, 0.0538], ["Ga", 0.6657, 0.1646, 0.0544], ["Ga", 0.8347, 0.5011, 0.0538], ["Ga", 0.9992, 0.8316, 0.0534], ["Ga", 0.0006, 0.334, 0.0537], ["N", 0.0, 0.5, 0.0672], ["N", 0.1667, 0.8333, 0.0672], ["N", 0.0, 0.0, 0.0672], ["N", 0.1667, 0.3333, 0.0672], ["N", 0.3333, 0.6667, 0.0672], ["N", 0.3333, 0.1667, 0.0672], ["N", 0.5, 0.5, 0.0672], ["N", 0.6667, 0.8333, 0.0672], ["N", 0.5, 0.0, 0.0672], ["N", 0.6667, 0.3333, 0.0672], ["N", 0.8333, 0.6667, 0.0672], ["N", 0.8333, 0.1667, 0.0672], ["Ga", 0.0, 0.5, 0.1078], ["Ga", 0.1667, 0.8333, 0.1078], ["Ga", 0.0, 0.0, 0.1078], ["Ga", 0.1667, 0.3333, 0.1078], ["Ga", 0.3333, 0.6667, 0.1078], ["Ga", 0.3333, 0.1667, 0.1078], ["Ga", 0.5, 0.5, 0.1078], ["Ga", 0.6667, 0.8333, 0.1078], ["Ga", 0.5, 0.0, 0.1078], ["Ga", 0.6667, 0.3333, 0.1078], ["Ga", 0.8333, 0.6667, 0.1078], ["Ga", 0.8333, 0.1667, 0.1078], ["N", 0.1667, 0.6667, 0.1211], ["N", 0.3333, 1.0, 0.1211], ["N", 0.1667, 0.1667, 0.1211], ["N", 0.3333, 0.5, 0.1211], ["N", 0.5, 0.8333, 0.1211], ["N", 0.5, 0.3333, 0.1211], ["N", 0.6667, 0.6667, 0.1211], ["N", 0.8333, 1.0, 0.1211], ["N", 0.6667, 0.1667, 0.1211], ["N", 0.8333, 0.5, 0.1211], ["N", 0.0, 0.8333, 0.1211], ["N", 1.0, 0.3333, 0.1211], ["Ga", 0.1667, 0.6667, 0.1617], ["Ga", 0.3333, 1.0, 0.1617], ["Ga", 0.1667, 0.1667, 0.1617], ["Ga", 0.3333, 0.5, 0.1617], ["Ga", 0.5, 0.8333, 0.1617], ["Ga", 0.5, 0.3333, 0.1617], ["Ga", 0.6667, 0.6667, 0.1617], ["Ga", 0.8333, 1.0, 0.1617], ["Ga", 0.6667, 0.1667, 0.1617], ["Ga", 0.8333, 0.5, 0.1617], ["Ga", 0.0, 0.8333, 0.1617], ["Ga", 1.0, 0.3333, 0.1617], ["N", 0.0, 0.5, 0.1749], ["N", 0.1667, 0.8333, 0.1749], ["N", 0.0, 0.0, 0.1749], ["N", 0.1667, 0.3333, 0.1749], ["N", 0.3333, 0.6667, 0.1749], ["N", 0.3333, 0.1667, 0.1749], ["N", 0.5, 0.5, 0.1749], ["N", 0.6667, 0.8333, 0.1749], ["N", 0.5, 0.0, 0.1749], ["N", 0.6667, 0.3333, 0.1749], ["N", 0.8333, 0.6667, 0.1749], ["N", 0.8333, 0.1667, 0.1749], ["Ga", 0.0, 0.5, 0.2155], ["Ga", 0.1667, 0.8333, 0.2155], ["Ga", 0.0, 0.0, 0.2155], ["Ga", 0.1667, 0.3333, 0.2155], ["Ga", 0.3333, 0.6667, 0.2155], ["Ga", 0.3333, 0.1667, 0.2155], ["Ga", 0.5, 0.5, 0.2155], ["Ga", 0.6667, 0.8333, 0.2155], ["Ga", 0.5, 0.0, 0.2155], ["Ga", 0.6667, 0.3333, 0.2155], ["Ga", 0.8333, 0.6667, 0.2155], ["Ga", 0.8333, 0.1667, 0.2155], ["N", 0.1667, 0.6667, 0.2288], ["N", 0.3333, 1.0, 0.2288], ["N", 0.1667, 0.1667, 0.2288], ["N", 0.3333, 0.5, 0.2288], ["N", 0.5, 0.8333, 0.2288], ["N", 0.5, 0.3333, 0.2288], ["N", 0.6667, 0.6667, 0.2288], ["N", 0.8333, 1.0, 0.2288], ["N", 0.6667, 0.1667, 0.2288], ["N", 0.8333, 0.5, 0.2288], ["N", 0.0, 0.8333, 0.2288], ["N", 1.0, 0.3333, 0.2288], ["H", 0.3333, 1.0, 0.25], ["H", 0.1667, 0.1667, 0.25], ["H", 0.3333, 0.5, 0.25], ["H", 0.5, 0.8333, 0.25], ["H", 0.6667, 0.6667, 0.25], ["H", 0.6667, 0.1667, 0.25], ["H", 0.8333, 0.5, 0.25], ["H", 0.0, 0.8333, 0.25], ["H", 1.0, 0.3333, 0.25], ["Si", 0.7736, 0.3606, 0.7042], ["O", 0.6033, 0.1247, 0.6501], ["Si", 0.0953, 0.6604, 0.9418], ["O", 0.375, 0.2532, 0.7387], ["O", 0.1031, 0.4569, 0.661], ["O", 0.4501, 0.9453, 0.6144], ["Si", 0.2653, 0.0594, 0.6906], ["Si", 0.5791, 0.9141, 0.9431], ["O", 0.4477, 0.6465, 0.8443], ["O", 0.2623, 0.8454, 0.7642], ["O", 0.8442, 0.2117, 0.9635], ["O", 0.7507, 0.9654, 0.6974], ["O", 0.4626, 0.9042, 0.7042], ["O", 0.0112, 0.9891, 0.9641], ["O", 0.5107, 0.2282, 0.8288], ["Nb", 0.6621, 0.1509, 0.8916], ["O", 0.9627, 0.1536, 0.9191], ["O", 0.6582, 0.0257, 0.9177], ["Si", 0.7251, 0.28, 0.6431], ["O", 0.2429, 0.4611, 0.8139], ["O", 0.4827, 0.7801, 0.9234], ["Si", 0.0559, 0.6324, 0.7047], ["O", 0.526, 0.4942, 0.7144], ["O", 0.1097, 0.9822, 0.9089], ["O", 0.684, 0.8865, 0.962], ["O", 0.9771, 0.3811, 0.9031], ["O", 0.6547, 0.361, 0.7235], ["Nb", 0.5058, 0.6648, 0.6411], ["O", 0.6342, 0.8126, 0.6205], ["Si", 0.3986, 0.093, 0.8472], ["O", 0.3666, 0.6527, 0.6709], ["Nb", 0.1804, 0.2134, 0.7401], ["O", 0.675, 0.8804, 0.8248], ["O", 0.189, 0.9673, 0.6631], ["O", 0.1131, 0.2998, 0.6196], ["Si", 0.3763, 0.7307, 0.7003], ["O", 0.7312, 0.333, 0.8631], ["O", 0.4875, 0.073, 0.872], ["Si", 0.8448, 0.6724, 0.9275], ["O", 0.2964, 0.2007, 0.9634], ["O", 0.3153, 0.8333, 0.6584], ["O", 0.9812, 0.1851, 0.6669], ["Nb", 0.3273, 0.3325, 0.9359], ["O", 0.6776, 0.1462, 0.8072], ["O", 0.2161, 0.6646, 0.711], ["O", 0.8641, 0.2695, 0.631], ["O", 0.6972, 0.2883, 0.9163], ["O", 0.0131, 0.9807, 0.6197], ["O", 0.9901, 0.6775, 0.921], ["O", 0.1511, 0.8199, 0.6197], ["O", 0.6527, 0.3139, 0.9668], ["Nb", 0.0107, 0.8415, 0.6403], ["O", 0.4894, 0.5177, 0.6208], ["O", 0.0525, 0.5533, 0.6172], ["O", 0.2259, 0.2465, 0.9026], ["O", 0.942, 0.3486, 0.8313], ["Si", 0.544, 0.7247, 0.8179], ["O", 0.3572, 0.1317, 0.6195], ["Nb", 0.064, 0.332, 0.7981], ["O", 0.5773, 0.4483, 0.7667], ["Si", 0.3062, 0.4942, 0.8454], ["Si", 0.5965, 0.6564, 0.7071], ["O", 0.0379, 0.7358, 0.727], ["O", 0.6556, 0.0099, 0.7566], ["O", 0.908, 0.1295, 0.8019], ["O", 0.8238, 0.6725, 0.7731], ["O", 0.2079, 0.648, 0.9226], ["Si", 0.6824, 0.5584, 0.789], ["O", 0.1476, 0.3308, 0.9596], ["O", 0.1562, 0.6681, 0.8131], ["O", 0.3345, 0.6521, 0.62], ["O", 0.3409, 0.5031, 0.9218], ["O", 0.0467, 0.6694, 0.6721], ["O", 0.347, 0.3786, 0.8553], ["O", 0.1445, 0.235, 0.7773], ["O", 0.4962, 0.9712, 0.9615], ["O", 0.3426, 0.6358, 0.9663], ["O", 0.9301, 0.4785, 0.7129], ["O", 0.0793, 0.2026, 0.8588], ["O", 0.7246, 0.5438, 0.9102], ["Nb", 0.9547, 0.0428, 0.691], ["O", 0.1529, 0.7868, 0.9632], ["Nb", 0.3019, 0.8108, 0.8011], ["O", 0.081, 0.9331, 0.7591], ["O", 0.7462, 0.203, 0.7105], ["Nb", 0.7085, 0.3145, 0.8269], ["Nb", 0.9955, 0.3142, 0.8676], ["O", 0.3408, 0.959, 0.8263], ["Si", 0.2342, 0.2303, 0.8695], ["O", 0.1815, 0.4803, 0.8649], ["Nb", 0.1805, 0.6457, 0.6453], ["Nb", 0.3983, 0.0237, 0.6439], ["Si", 0.0208, 0.311, 0.644], ["Nb", 0.6279, 0.4, 0.9368], ["O", 0.7992, 0.617, 0.9598], ["O", 0.8617, 0.695, 0.6215], ["O", 0.7881, 0.8917, 0.7739], ["O", 0.1665, 0.1274, 0.6984], ["Si", 0.167, 0.8715, 0.7424], ["O", 0.2622, 0.9741, 0.7184], ["O", 0.6033, 0.6313, 0.8039], ["O", 0.93, 0.8846, 0.6746], ["O", 0.8069, 0.1507, 0.8711], ["O", 0.613, 0.6762, 0.6737], ["O", 0.4212, 0.1443, 0.6794], ["O", 0.5056, 0.4618, 0.9589], ["Nb", 0.9868, 0.3091, 0.9397], ["Si", 0.5316, 0.3848, 0.7357], ["O", 0.9666, 0.0463, 0.731], ["O", 0.4564, 0.7737, 0.7971], ["Nb", 0.6438, 0.0145, 0.7184], ["O", 0.014, 0.5047, 0.9592], ["O", 0.7488, 0.7435, 0.7226], ["Si", 0.3444, 0.6419, 0.9333], ["O", 0.7654, 0.3751, 0.6711], ["O", 0.1818, 0.3547, 0.7258], ["O", 0.0164, 0.4075, 0.7727], ["O", 0.8291, 0.8047, 0.9197], ["O", 0.6859, 0.355, 0.6194], ["Nb", 0.9788, 0.9881, 0.9268], ["O", 0.2742, 0.1164, 0.8584], ["Nb", 0.8786, 0.8359, 0.7521], ["O", 0.7362, 0.4817, 0.8104], ["O", 0.4625, 0.2997, 0.9171], ["O", 0.4895, 0.7074, 0.7188], ["Nb", 0.7277, 0.0142, 0.7956]]}, "structure_after_r2scan": {"lattice_angstrom": [[9.567, 5.524, 0.0], [-9.567, 5.524, 0.0], [0.0, 0.0, 48.197]], "sites_fractional": [["Ga", 0.0041, 0.5069, 0.5803], ["Ga", 0.1706, 0.8335, 0.5823], ["Ga", 0.0054, 0.0007, 0.5825], ["Ga", 0.1638, 0.3318, 0.5822], ["Ga", 0.3339, 0.6673, 0.5806], ["Ga", 0.336, 0.1629, 0.5831], ["Ga", 0.4983, 0.4987, 0.5824], ["Ga", 0.6643, 0.8324, 0.5826], ["Ga", 0.4964, 0.9951, 0.5802], ["Ga", 0.6673, 0.3358, 0.5823], ["Ga", 0.8369, 0.668, 0.5833], ["Ga", 0.8357, 0.1758, 0.5824], ["N", 0.1714, 0.671, 0.5673], ["N", 0.3316, 0.9989, 0.5674], ["N", 0.1704, 0.1677, 0.5696], ["N", 0.3311, 0.4972, 0.5689], ["N", 0.5018, 0.831, 0.5675], ["N", 0.4997, 0.3335, 0.5695], ["N", 0.6688, 0.6667, 0.5699], ["N", 0.8355, 0.0046, 0.5719], ["N", 0.6669, 0.1664, 0.5696], ["N", 0.8345, 0.5021, 0.5689], ["N", 0.0021, 0.8334, 0.5686], ["N", 0.9991, 0.3364, 0.5684], ["Ga", 0.1678, 0.6682, 0.5276], ["Ga", 0.3322, 0.9996, 0.5279], ["Ga", 0.1679, 0.1668, 0.5288], ["Ga", 0.3329, 0.4994, 0.5284], ["Ga", 0.5001, 0.8328, 0.5277], ["Ga", 0.4994, 0.3331, 0.5287], ["Ga", 0.6673, 0.6665, 0.5289], ["Ga", 0.8337, 0.0005, 0.5291], ["Ga", 0.6667, 0.1668, 0.5285], ["Ga", 0.8334, 0.5008, 0.5284], ["Ga", 0.0005, 0.8329, 0.5285], ["Ga", 0.0001, 0.3339, 0.528], ["N", 0.0, 0.5, 0.515], ["N", 0.1667, 0.8333, 0.515], ["N", 0.0, 0.0, 0.515], ["N", 0.1667, 0.3333, 0.515], ["N", 0.3333, 0.6667, 0.515], ["N", 0.3333, 0.1667, 0.515], ["N", 0.5, 0.5, 0.515], ["N", 0.6667, 0.8333, 0.515], ["N", 0.5, 0.0, 0.515], ["N", 0.6667, 0.3333, 0.515], ["N", 0.8333, 0.6667, 0.515], ["N", 0.8333, 0.1667, 0.515], ["Ga", 0.0, 0.5, 0.4744], ["Ga", 0.1667, 0.8333, 0.4744], ["Ga", 0.0, 0.0, 0.4744], ["Ga", 0.1667, 0.3333, 0.4744], ["Ga", 0.3333, 0.6667, 0.4744], ["Ga", 0.3333, 0.1667, 0.4744], ["Ga", 0.5, 0.5, 0.4744], ["Ga", 0.6667, 0.8333, 0.4744], ["Ga", 0.5, 0.0, 0.4744], ["Ga", 0.6667, 0.3333, 0.4744], ["Ga", 0.8333, 0.6667, 0.4744], ["Ga", 0.8333, 0.1667, 0.4744], ["N", 0.1667, 0.6667, 0.4611], ["N", 0.3333, 1.0, 0.4611], ["N", 0.1667, 0.1667, 0.4611], ["N", 0.3333, 0.5, 0.4611], ["N", 0.5, 0.8333, 0.4611], ["N", 0.5, 0.3333, 0.4611], ["N", 0.6667, 0.6667, 0.4611], ["N", 0.8333, 1.0, 0.4611], ["N", 0.6667, 0.1667, 0.4611], ["N", 0.8333, 0.5, 0.4611], ["N", 0.0, 0.8333, 0.4611], ["N", 1.0, 0.3333, 0.4611], ["Ga", 0.1667, 0.6667, 0.4205], ["Ga", 0.3333, 1.0, 0.4205], ["Ga", 0.1667, 0.1667, 0.4205], ["Ga", 0.3333, 0.5, 0.4205], ["Ga", 0.5, 0.8333, 0.4205], ["Ga", 0.5, 0.3333, 0.4205], ["Ga", 0.6667, 0.6667, 0.4205], ["Ga", 0.8333, 1.0, 0.4205], ["Ga", 0.6667, 0.1667, 0.4205], ["Ga", 0.8333, 0.5, 0.4205], ["Ga", 0.0, 0.8333, 0.4205], ["Ga", 1.0, 0.3333, 0.4205], ["N", 0.0, 0.5, 0.4072], ["N", 0.1667, 0.8333, 0.4072], ["N", 0.0, 0.0, 0.4072], ["N", 0.1667, 0.3333, 0.4072], ["N", 0.3333, 0.6667, 0.4072], ["N", 0.3333, 0.1667, 0.4072], ["N", 0.5, 0.5, 0.4072], ["N", 0.6667, 0.8333, 0.4072], ["N", 0.5, 0.0, 0.4072], ["N", 0.6667, 0.3333, 0.4072], ["N", 0.8333, 0.6667, 0.4072], ["N", 0.8333, 0.1667, 0.4072], ["Ga", 0.0, 0.5, 0.3666], ["Ga", 0.1667, 0.8333, 0.3666], ["Ga", 0.0, 0.0, 0.3666], ["Ga", 0.1667, 0.3333, 0.3666], ["Ga", 0.3333, 0.6667, 0.3666], ["Ga", 0.3333, 0.1667, 0.3666], ["Ga", 0.5, 0.5, 0.3666], ["Ga", 0.6667, 0.8333, 0.3666], ["Ga", 0.5, 0.0, 0.3666], ["Ga", 0.6667, 0.3333, 0.3666], ["Ga", 0.8333, 0.6667, 0.3666], ["Ga", 0.8333, 0.1667, 0.3666], ["N", 0.1667, 0.6667, 0.3533], ["N", 0.3333, 1.0, 0.3533], ["N", 0.1667, 0.1667, 0.3533], ["N", 0.3333, 0.5, 0.3533], ["N", 0.5, 0.8333, 0.3533], ["N", 0.5, 0.3333, 0.3533], ["N", 0.6667, 0.6667, 0.3533], ["N", 0.8333, 1.0, 0.3533], ["N", 0.6667, 0.1667, 0.3533], ["N", 0.8333, 0.5, 0.3533], ["N", 0.0, 0.8333, 0.3533], ["N", 1.0, 0.3333, 0.3533], ["H", 0.3333, 1.0, 0.3322], ["H", 0.1667, 0.1667, 0.3322], ["H", 0.3333, 0.5, 0.3322], ["H", 0.5, 0.8333, 0.3322], ["H", 0.6667, 0.6667, 0.3322], ["H", 0.6667, 0.1667, 0.3322], ["H", 0.8333, 0.5, 0.3322], ["H", 0.0, 0.8333, 0.3322], ["H", 1.0, 0.3333, 0.3322], ["Ga", 0.0018, 0.5015, 0.9994], ["Ga", 0.1645, 0.8282, 0.9996], ["Ga", 0.0006, 0.9982, 0.0013], ["Ga", 0.165, 0.3318, 0.0004], ["Ga", 0.3351, 0.6647, 0.0021], ["Ga", 0.329, 0.1686, 0.9997], ["Ga", 0.5007, 0.4973, 0.9985], ["Ga", 0.6656, 0.8386, 0.9983], ["Ga", 0.4972, 0.9961, 0.9989], ["Ga", 0.6665, 0.3311, 0.0031], ["Ga", 0.8317, 0.6648, 0.9978], ["Ga", 0.8313, 0.167, 0.0014], ["N", 0.1674, 0.6639, 0.014], ["N", 0.3304, 0.0004, 0.0116], ["N", 0.1636, 0.1668, 0.0142], ["N", 0.3343, 0.4939, 0.0134], ["N", 0.5, 0.8331, 0.0142], ["N", 0.498, 0.3321, 0.0138], ["N", 0.6658, 0.6684, 0.011], ["N", 0.8344, 0.0012, 0.0132], ["N", 0.6632, 0.162, 0.0139], ["N", 0.8361, 0.5023, 0.0131], ["N", 0.9969, 0.8282, 0.013], ["N", 0.0006, 0.3353, 0.0133], ["Ga", 0.1666, 0.6661, 0.054], ["Ga", 0.3332, 0.0002, 0.0529], ["Ga", 0.1664, 0.167, 0.0541], ["Ga", 0.3338, 0.4986, 0.0537], ["Ga", 0.5006, 0.8338, 0.0539], ["Ga", 0.4989, 0.3334, 0.0539], ["Ga", 0.6665, 0.6672, 0.0526], ["Ga", 0.8332, 0.9998, 0.0536], ["Ga", 0.6657, 0.1651, 0.0541], ["Ga", 0.8349, 0.5016, 0.0536], ["Ga", 0.9993, 0.8319, 0.0535], ["Ga", 0.0006, 0.3343, 0.0538], ["N", 0.0, 0.5, 0.0672], ["N", 0.1667, 0.8333, 0.0672], ["N", 0.0, 0.0, 0.0672], ["N", 0.1667, 0.3333, 0.0672], ["N", 0.3333, 0.6667, 0.0672], ["N", 0.3333, 0.1667, 0.0672], ["N", 0.5, 0.5, 0.0672], ["N", 0.6667, 0.8333, 0.0672], ["N", 0.5, 0.0, 0.0672], ["N", 0.6667, 0.3333, 0.0672], ["N", 0.8333, 0.6667, 0.0672], ["N", 0.8333, 0.1667, 0.0672], ["Ga", 0.0, 0.5, 0.1078], ["Ga", 0.1667, 0.8333, 0.1078], ["Ga", 0.0, 0.0, 0.1078], ["Ga", 0.1667, 0.3333, 0.1078], ["Ga", 0.3333, 0.6667, 0.1078], ["Ga", 0.3333, 0.1667, 0.1078], ["Ga", 0.5, 0.5, 0.1078], ["Ga", 0.6667, 0.8333, 0.1078], ["Ga", 0.5, 0.0, 0.1078], ["Ga", 0.6667, 0.3333, 0.1078], ["Ga", 0.8333, 0.6667, 0.1078], ["Ga", 0.8333, 0.1667, 0.1078], ["N", 0.1667, 0.6667, 0.1211], ["N", 0.3333, 1.0, 0.1211], ["N", 0.1667, 0.1667, 0.1211], ["N", 0.3333, 0.5, 0.1211], ["N", 0.5, 0.8333, 0.1211], ["N", 0.5, 0.3333, 0.1211], ["N", 0.6667, 0.6667, 0.1211], ["N", 0.8333, 1.0, 0.1211], ["N", 0.6667, 0.1667, 0.1211], ["N", 0.8333, 0.5, 0.1211], ["N", 0.0, 0.8333, 0.1211], ["N", 1.0, 0.3333, 0.1211], ["Ga", 0.1667, 0.6667, 0.1617], ["Ga", 0.3333, 1.0, 0.1617], ["Ga", 0.1667, 0.1667, 0.1617], ["Ga", 0.3333, 0.5, 0.1617], ["Ga", 0.5, 0.8333, 0.1617], ["Ga", 0.5, 0.3333, 0.1617], ["Ga", 0.6667, 0.6667, 0.1617], ["Ga", 0.8333, 1.0, 0.1617], ["Ga", 0.6667, 0.1667, 0.1617], ["Ga", 0.8333, 0.5, 0.1617], ["Ga", 0.0, 0.8333, 0.1617], ["Ga", 1.0, 0.3333, 0.1617], ["N", 0.0, 0.5, 0.1749], ["N", 0.1667, 0.8333, 0.1749], ["N", 0.0, 0.0, 0.1749], ["N", 0.1667, 0.3333, 0.1749], ["N", 0.3333, 0.6667, 0.1749], ["N", 0.3333, 0.1667, 0.1749], ["N", 0.5, 0.5, 0.1749], ["N", 0.6667, 0.8333, 0.1749], ["N", 0.5, 0.0, 0.1749], ["N", 0.6667, 0.3333, 0.1749], ["N", 0.8333, 0.6667, 0.1749], ["N", 0.8333, 0.1667, 0.1749], ["Ga", 0.0, 0.5, 0.2155], ["Ga", 0.1667, 0.8333, 0.2155], ["Ga", 0.0, 0.0, 0.2155], ["Ga", 0.1667, 0.3333, 0.2155], ["Ga", 0.3333, 0.6667, 0.2155], ["Ga", 0.3333, 0.1667, 0.2155], ["Ga", 0.5, 0.5, 0.2155], ["Ga", 0.6667, 0.8333, 0.2155], ["Ga", 0.5, 0.0, 0.2155], ["Ga", 0.6667, 0.3333, 0.2155], ["Ga", 0.8333, 0.6667, 0.2155], ["Ga", 0.8333, 0.1667, 0.2155], ["N", 0.1667, 0.6667, 0.2288], ["N", 0.3333, 1.0, 0.2288], ["N", 0.1667, 0.1667, 0.2288], ["N", 0.3333, 0.5, 0.2288], ["N", 0.5, 0.8333, 0.2288], ["N", 0.5, 0.3333, 0.2288], ["N", 0.6667, 0.6667, 0.2288], ["N", 0.8333, 1.0, 0.2288], ["N", 0.6667, 0.1667, 0.2288], ["N", 0.8333, 0.5, 0.2288], ["N", 0.0, 0.8333, 0.2288], ["N", 1.0, 0.3333, 0.2288], ["H", 0.3333, 1.0, 0.25], ["H", 0.1667, 0.1667, 0.25], ["H", 0.3333, 0.5, 0.25], ["H", 0.5, 0.8333, 0.25], ["H", 0.6667, 0.6667, 0.25], ["H", 0.6667, 0.1667, 0.25], ["H", 0.8333, 0.5, 0.25], ["H", 0.0, 0.8333, 0.25], ["H", 1.0, 0.3333, 0.25], ["Si", 0.7692, 0.3752, 0.7032], ["O", 0.5983, 0.1223, 0.6526], ["Si", 0.0915, 0.6561, 0.9421], ["O", 0.373, 0.2834, 0.7321], ["O", 0.0908, 0.4448, 0.6596], ["O", 0.4531, 0.953, 0.6159], ["Si", 0.2609, 0.0756, 0.6901], ["Si", 0.5787, 0.9203, 0.9428], ["O", 0.446, 0.6526, 0.8432], ["O", 0.2642, 0.8586, 0.763], ["O", 0.8438, 0.2117, 0.9637], ["O", 0.7534, 0.0008, 0.6967], ["O", 0.4448, 0.9389, 0.706], ["O", 0.0279, 0.9956, 0.9642], ["O", 0.5176, 0.2432, 0.8291], ["Nb", 0.6651, 0.1632, 0.8914], ["O", 0.9662, 0.1485, 0.9207], ["O", 0.6554, 0.039, 0.9182], ["Si", 0.721, 0.2723, 0.6428], ["O", 0.2403, 0.4538, 0.8148], ["O", 0.4834, 0.787, 0.9226], ["Si", 0.0561, 0.645, 0.7036], ["O", 0.5183, 0.5432, 0.72], ["O", 0.1668, 0.9739, 0.9149], ["O", 0.6801, 0.8883, 0.9617], ["O", 0.9738, 0.3773, 0.9031], ["O", 0.6524, 0.4077, 0.7155], ["Nb", 0.4974, 0.6569, 0.6409], ["O", 0.6253, 0.8071, 0.6204], ["Si", 0.4043, 0.1077, 0.8468], ["O", 0.3553, 0.6367, 0.6699], ["Nb", 0.1761, 0.2328, 0.7349], ["O", 0.6799, 0.8844, 0.824], ["O", 0.1926, 0.9601, 0.6649], ["O", 0.1101, 0.2947, 0.6183], ["Si", 0.3707, 0.7692, 0.6923], ["O", 0.7396, 0.3475, 0.8625], ["O", 0.491, 0.0877, 0.8722], ["Si", 0.8566, 0.691, 0.927], ["O", 0.3062, 0.2082, 0.9632], ["O", 0.3315, 0.829, 0.6627], ["O", 0.9677, 0.1723, 0.6637], ["Nb", 0.3336, 0.3427, 0.9368], ["O", 0.6723, 0.1478, 0.809], ["O", 0.2167, 0.678, 0.7079], ["O", 0.8553, 0.2569, 0.6274], ["O", 0.7, 0.3075, 0.9149], ["O", 0.0246, 0.9759, 0.62], ["O", 0.984, 0.6639, 0.9204], ["O", 0.1673, 0.8211, 0.6216], ["O", 0.6629, 0.3383, 0.9659], ["Nb", 0.014, 0.835, 0.6415], ["O", 0.4797, 0.5085, 0.6208], ["O", 0.0491, 0.5497, 0.6169], ["O", 0.2125, 0.226, 0.9047], ["O", 0.9385, 0.3528, 0.8297], ["Si", 0.5449, 0.731, 0.817], ["O", 0.3538, 0.132, 0.6201], ["Nb", 0.0646, 0.3406, 0.7961], ["O", 0.5714, 0.4402, 0.7656], ["Si", 0.3046, 0.5006, 0.8459], ["Si", 0.6002, 0.6921, 0.7053], ["O", 0.0431, 0.7551, 0.7247], ["O", 0.6397, 0.0124, 0.757], ["O", 0.9029, 0.1411, 0.7975], ["O", 0.8079, 0.6708, 0.7692], ["O", 0.2084, 0.65, 0.9231], ["Si", 0.674, 0.5578, 0.7873], ["O", 0.1512, 0.3322, 0.96], ["O", 0.1703, 0.6828, 0.8131], ["O", 0.3279, 0.6519, 0.6192], ["O", 0.3382, 0.5056, 0.921], ["O", 0.0453, 0.6736, 0.6701], ["O", 0.3477, 0.393, 0.8599], ["O", 0.1463, 0.2539, 0.7725], ["O", 0.4941, 0.974, 0.9617], ["O", 0.3515, 0.6415, 0.966], ["O", 0.9264, 0.4939, 0.7123], ["O", 0.0813, 0.2124, 0.8598], ["O", 0.7233, 0.572, 0.9102], ["Nb", 0.9403, 0.0364, 0.6897], ["O", 0.1428, 0.783, 0.9633], ["Nb", 0.3089, 0.8282, 0.8], ["O", 0.0685, 0.926, 0.7623], ["O", 0.7213, 0.2197, 0.7155], ["Nb", 0.7169, 0.3276, 0.8264], ["Nb", 0.9936, 0.3222, 0.8668], ["O", 0.3452, 0.9729, 0.8259], ["Si", 0.2346, 0.2379, 0.871], ["O", 0.1769, 0.4903, 0.8642], ["Nb", 0.1759, 0.6327, 0.6452], ["Nb", 0.3931, 0.0264, 0.6447], ["Si", 0.0124, 0.2996, 0.642], ["Nb", 0.6357, 0.42, 0.9355], ["O", 0.805, 0.6369, 0.9591], ["O", 0.8709, 0.6919, 0.6213], ["O", 0.7808, 0.8977, 0.7727], ["O", 0.1591, 0.1428, 0.6927], ["Si", 0.1638, 0.8863, 0.7429], ["O", 0.2503, 0.0081, 0.7207], ["O", 0.5942, 0.6315, 0.8019], ["O", 0.9271, 0.8809, 0.6731], ["O", 0.805, 0.1569, 0.8705], ["O", 0.6129, 0.6768, 0.672], ["O", 0.4159, 0.1574, 0.678], ["O", 0.5056, 0.4722, 0.959], ["Nb", 0.9859, 0.3001, 0.9394], ["Si", 0.5298, 0.4147, 0.7329], ["O", 0.9751, 0.049, 0.7291], ["O", 0.4625, 0.7893, 0.7968], ["Nb", 0.6265, 0.0242, 0.7189], ["O", 0.0156, 0.5038, 0.9597], ["O", 0.7562, 0.7784, 0.719], ["Si", 0.3469, 0.6474, 0.9331], ["O", 0.7811, 0.3717, 0.6698], ["O", 0.1534, 0.3598, 0.7203], ["O", 0.0284, 0.4333, 0.7727], ["O", 0.8782, 0.8398, 0.9177], ["O", 0.6769, 0.345, 0.6195], ["Nb", 0.0423, 0.0116, 0.9264], ["O", 0.2778, 0.1297, 0.8579], ["Nb", 0.8742, 0.8438, 0.7516], ["O", 0.7359, 0.4911, 0.8092], ["O", 0.4673, 0.3207, 0.9159], ["O", 0.5095, 0.7713, 0.7105], ["Nb", 0.72, 0.0195, 0.7951]]}, "definitions": "The barrier for holes is the channel's valence edge less the insulator's, and that for electrons is the insulator's conduction edge less the channel's. By our own rule, the glass's valence edge passes over one filled level for every 20 anions, which in oxides usually puts it 0.2 to 0.7 eV under the highest, and with nitrogen can put it further. Its conduction edge passes over up to as many empty levels that are spread over fewer than ten atoms.", "run_times": ["r²SCAN and HSE06 on the channel's crystal (4 atoms): 11 s on 16 vCPUs (Intel Xeon).", "melt, quench and vibrations of the glass with PET-MAD, 6 runs (104 atoms): 958 to 1,610 s each on 4 vCPUs (AMD EPYC, Intel Xeon).", "r²SCAN relaxation of the glass in the DFT code, 6 runs (104 atoms): 196 to 941 s each on 16 vCPUs (AMD EPYC, Intel Xeon).", "levels of the glass in the DFT code, once with HSE06 and twice with dielectric-dependent PBE0, 6 runs (104 atoms): 243 to 630 s each on 16 vCPUs (AMD EPYC, Intel Xeon).", "melt and quench of the insulator on the channel with PET-MAD, 10 runs (294 atoms): 771 to 1,895 s each on 16 vCPUs (AMD EPYC, Intel Xeon).", "r²SCAN relaxation of the stack in the DFT code, 10 runs (384 atoms): 396 to 852 s each on 16 vCPUs (AMD EPYC, Intel Xeon)."]}